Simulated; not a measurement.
{"formula": "CuGaGeS4", "space_group": "I-4", "property": "orbital make-up of the electronic states", "method": {"name": "r²SCAN, with Löwdin's projections of the states", "program": "our DFT code", "known_error": "In our tests on 61 crystals, our DFT code and VASP agreed within 0.05 eV on a centre and 1 point on a share nine times in ten, but another choice of orbitals often changes a share by 10 to 60% of itself, and typically moves a centre by 0.1 eV, or by 0.3 for an early metal's d and 0.7 for a metal's p."}, "notes": ["Our DFT code projects the states on free atoms' orbitals, made orthogonal by Löwdin's method, and our own script averages over energy, so counts and shares are approximate.", "A shell's centre is the mean energy of the middle 80% of its filled states, over all its element's atoms, and its marks are the means around their 10% and 90% points. Its count includes its share of the bonds, so a formally empty shell has one too.", "Energies are from the valence-band top, and states are counted down to −12 eV, or −17 for Ga 4s, Ga 4p, Ge 4s, Ge 4p and S 3p. A shell may have gaps between its marks, so its centre is a mean and needn't be a level. Weight in a distant band can pull a mark far out, and the centre too.", "The shares of the highest filled and the lowest empty state are means over any states that are degenerate with them. Those within 0.3 eV can differ, since a flatter band nearby can outweigh that state.", "The rest of the states lies in shells that aren't named, such as most elements' outer s, or in no orbital, as between the atoms. Most metals' empty p shells aren't projected on, so their neighbours' counts and shares take in part of that weight.", "The remaining notes are on the crystal's structure and ground state.", "r²SCAN puts Cu's and Ag's filled d levels too high, so such a compound's gap is typically 0.6 to 1.1 eV too narrow, and can close."], "values": {"filled_shells": {"Cu 3d": {"electrons_per_atom": 9.7, "centre_eV": -1.32, "lower_mark_eV": -3.2, "upper_mark_eV": -0.3}, "Ga 4s": {"electrons_per_atom": 1.0, "centre_eV": -8.18, "lower_mark_eV": -14.2, "upper_mark_eV": -4.4}, "Ga 4p": {"electrons_per_atom": 1.7, "centre_eV": null, "lower_mark_eV": null, "upper_mark_eV": -2.1}, "Ge 4s": {"electrons_per_atom": 1.2, "centre_eV": -10.33, "lower_mark_eV": -14.9, "upper_mark_eV": -6.0}, "Ge 4p": {"electrons_per_atom": 2.2, "centre_eV": null, "lower_mark_eV": null, "upper_mark_eV": -2.5}, "S 3p": {"electrons_per_atom": 4.6, "centre_eV": -3.34, "lower_mark_eV": -6.4, "upper_mark_eV": -0.8}}, "shares_within_0.3_eV_of_the_valence_band_top_percent": {"Cu 3d": 50, "S 3p": 45, "Ge 4p": 1, "Ga 4p": 1, "the rest": 3}, "shares_within_0.3_eV_of_the_conduction_band_bottom_percent": {"S 3p": 42, "Ge 4s": 29, "Ga 4p": 6, "Cu 3d": 4, "Ga 4s": 1, "Ge 4p": 1, "the rest": 17}, "shares_of_the_highest_filled_state_percent": {"S 3p": 56, "Cu 3d": 39, "Ga 4p": 1, "Ge 4p": 1, "the rest": 3}, "shares_of_the_lowest_empty_state_percent": {"S 3p": 31, "Ge 4s": 23, "Ga 4s": 9, "Cu 3d": 3, "the rest": 36}}, "structure": {"cell": {"a": 5.246, "c": 10.254}, "sites": [["Cu", "2a", 0, 0, 0], ["Ga", "2c", 0, 0.5, 0.25], ["Ge", "2b", 0, 0, 0.5], ["S", "8g", 0.2367, 0.2533, 0.6278]], "relaxed_in": "r²SCAN", "starting_structure": "a calculated one, made by putting other elements into a structure from the Materials Project or the Crystallography Open Database and relaxing it with the learned potential PET-OMat"}, "ground_state": {"method": "r²SCAN", "program": "our DFT code", "energy_above_hull_meV_per_atom": 2, "magnetic_order": "none"}, "notes_on_the_results": {"notes": ["Part of Ga 4p lies far down, among the s bands, which pull its lower mark down to −13.9 eV, and can pull its centre too, which comes out at −6.73 eV, so neither is given as a value.", "Part of Ge 4p lies far down, among the s bands, which pull its lower mark down to −13.4 eV, and can pull its centre too, which comes out at −6.69 eV, so neither is given as a value."]}, "run_times": {"this_property": ["Our DFT code, r²SCAN single point with density of states (7 atoms, 6×6×6 k-mesh, 12×12×12 k-mesh for the density of states): 15 s on 16 vCPUs (AMD EPYC)."]}}